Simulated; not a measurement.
{"formula": "Sc4Rh3Ge", "space_group": "Pmmm", "property": "orbital make-up of the electronic states", "method": {"name": "r²SCAN, with Löwdin's projections of the states", "program": "our DFT code", "known_error": "In our tests on 61 crystals, our DFT code and VASP agreed within 0.05 eV on a centre and 1 point on a share nine times in ten, but another choice of orbitals often changes a share by 10 to 60% of itself, and typically moves a centre by 0.1 eV, or by 0.3 for an early metal's d and 0.7 for a metal's p."}, "notes": ["Our DFT code projects the states on free atoms' orbitals, made orthogonal by Löwdin's method, and our own script averages over energy, so counts and shares are approximate.", "A shell's centre is the mean energy of the middle 80% of its filled states, over all its element's atoms, and its marks are the means around their 10% and 90% points. Its count includes its share of the bonds, so a formally empty shell has one too.", "Energies are from the Fermi level, and states are counted down to −12 eV, or −17 for Sc 3d, Ge 4s and Ge 4p. A shell may have gaps between its marks, so its centre is a mean and needn't be a level. Weight in a distant band can pull a mark far out, and the centre too.", "Densities of states are of both spins, and are converged to about 5%, except beside narrow peaks and in dips. Those at the Fermi level are averaged over about 0.1 eV, so beside a steep edge they take in its tail.", "The rest of the states lies in shells that aren't named, such as most elements' outer s, or in no orbital, as between the atoms. Most metals' empty p shells aren't projected on, so their neighbours' counts and shares take in part of that weight.", "The d shell of Sc is wide enough to take in part of the neighbours' states, so its weight in the filled states and at the Fermi level can be too high."], "values": {"filled_shells": {"Sc 3d": {"electrons_per_atom": 1.8, "centre_eV": -2.62, "lower_mark_eV": -4.5, "upper_mark_eV": -0.6}, "Rh 4d": {"electrons_per_atom": 8.4, "centre_eV": -2.85, "lower_mark_eV": -4.0, "upper_mark_eV": -1.6}, "Ge 4s": {"electrons_per_atom": 1.5, "centre_eV": -9.15, "lower_mark_eV": -10.3, "upper_mark_eV": -4.7}, "Ge 4p": {"electrons_per_atom": 3.2, "centre_eV": -3.24, "lower_mark_eV": -5.0, "upper_mark_eV": -1.0}}, "states_at_the_fermi_level_per_eV_per_atom": 0.39, "mean_states_per_eV_per_atom_in_ranges_from_the_fermi_level": {"−1.5 to 0 eV": 0.43, "−0.3 to 0 eV": 0.38, "0 to 0.3 eV": 0.41, "0 to 1.5 eV": 0.88}, "shares_at_the_fermi_level_percent": {"Sc 3d": 37, "Rh 4d": 36, "Ge 4p": 9, "Ge 4s": 2, "the rest": 16}, "states_at_the_fermi_level_per_eV_per_atom_of_its_element": {"Sc 3d": 0.29, "Rh 4d": 0.37, "Ge 4s": 0.058, "Ge 4p": 0.27}}, "structure": {"cell": {"a": 3.252, "b": 4.569, "c": 9.196}, "sites": [["Sc", "1a", 0, 0, 0], ["Sc", "1c", 0, 0, 0.5], ["Sc", "2r", 0, 0.5, 0.2427], ["Rh", "1f", 0.5, 0.5, 0], ["Rh", "2s", 0.5, 0, 0.2499], ["Ge", "1h", 0.5, 0.5, 0.5]], "relaxed_in": "r²SCAN", "starting_structure": "a calculated one from the Alexandria database"}, "ground_state": {"method": "r²SCAN", "program": "our DFT code", "energy_above_hull_meV_per_atom": 83, "magnetic_order": "none"}, "notes_on_the_results": {"notes": ["Within 1.5 eV of the Fermi level the density of states, per eV and atom and averaged over about 0.1 eV, is highest (1.44) at the upper end of that range. Within 1.5 eV of the Fermi level it is lowest (0.35) at −1.40 eV."]}, "run_times": {"this_property": ["Our DFT code, r²SCAN single point with density of states (8 atoms, 352 k-points, 2,100-point k-mesh for the density of states): 14 s on 16 vCPUs (AMD EPYC)."]}}